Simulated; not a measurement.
{"formula": "Tl2Hg3Se4", "space_group": "C2/c", "property": "relaxed structure and ground state", "method": {"name": "SCAN", "program": "VASP 6.6.1", "in_general": "The crystal is relaxed with density functional theory in VASP, a plane-wave PAW code, using SCAN, a meta-GGA functional, with spin. DFT starts from a learned potential's guess (PET-MAD or PET-OMat) where that lies near the starting structure, and from the starting structure too where the guess goes far. A few collinear magnetic orders are tried wherever a moment survives, and the relaxation keeps the starting symmetry unless such an order lowers it. All this is at 0 K, for perfectly ordered crystals, without zero-point energy, spin–orbit coupling, a Hubbard U or long-range dispersion forces. VASP gives the energies, forces and stresses, and our own optimiser moves the atoms and the cell, with the stress corrected for the finite cutoff.", "caveats": ["Spin–orbit coupling, which is left out, may narrow this gap. In our tests on 202 insulators with thallium, pooled over methods from PBE and r²SCAN to hybrids and G₀W₀, it took 0.15 eV off the gap in the median, and up to 1.0."]}, "values": {"volume_Å3_per_atom": 29.01, "density_g_per_cm3": 8.44, "formation_energy_eV_per_atom": -0.291, "band_gap_eV": 1.48, "least_direct_gap_eV": 1.64, "magnetic_order": "none"}, "structure": {"cell": {"a": 12.249, "b": 6.895, "c": 13.756, "beta": 115.99}, "sites": [["Tl", "8f", 0.1753, 0.0883, 0.0546], ["Hg", "4e", 0, 0.1322, 0.25], ["Hg", "8f", 0.0524, 0.383, 0.6522], ["Se", "8f", 0.094, 0.3509, 0.4289], ["Se", "8f", 0.1783, 0.1064, 0.7544]], "relaxed_in": "SCAN", "starting_structure": "a measured one from the Crystallography Open Database", "before_relaxation": {"space_group": "C2/c", "cell": {"a": 11.977, "b": 6.926, "c": 13.203, "beta": 116.36}, "sites": [["Tl", "8f", 0.1648, 0.0865, 0.0456], ["Hg", "4e", 0, 0.1338, 0.25], ["Hg", "8f", 0.0625, 0.3835, 0.6529], ["Se", "8f", 0.0972, 0.3621, 0.4309], ["Se", "8f", 0.1828, 0.1018, 0.7631]]}}, "measured": ["Measured at an unlisted temperature: a = 11.977 Å, b = 6.926 Å, c = 13.203 Å and β = 116.36° (Johnsen et al., Chemistry of Materials, 2011; COD 4000818). The relaxed volume is 6.4% larger. In the measured cell, the relaxed fractional coordinates put every atom within 0.13 Å of its measured place."], "notes_on_the_results": {"notes": ["Relaxed Tl₂Hg₃Se₄: space group C2/c, 18 atoms in the primitive cell, 29.01 Å³ per atom, 8.44 g/cm³", "Neighbours: Tl has 4 Se at 3.04 to 3.41 Å, 1 Tl at 3.60 Å and 1 Hg at 3.61 Å [TlSe₄, all to one side, with angles of 68 to 158°; 1 more Se at 3.86 Å]. Hg1 has 4 Se (2 at 2.68 and 2 at 2.71 Å) [HgSe₄ tetrahedron, angles 105 to 112°]. Hg2 has 4 Se (2 at 2.46 to 2.47 and 2 at 3.33 to 3.35 Å, the nearest two 169° apart), 1 Hg at 3.45 Å and 1 Tl at 3.61 Å [HgSe₄, with angles of 82 to 169°]. Se1 has 3 Hg (1 at 2.46, 1 at 2.68 and 1 at 3.33 Å, the nearest two 94° apart) and 2 Tl at 3.19 and 3.41 Å. Se2 has 3 Hg (1 at 2.47, 1 at 2.71 and 1 at 3.35 Å, the nearest two 99° apart) and 2 Tl at 3.04 and 3.23 Å.", "Formation energy: −0.291 eV per atom, from hcp Tl (space group P6_3/mmc), simple cubic Hg (space group Pm-3m; SCAN puts this form 1 meV per atom lower than α-Hg) and trigonal Se (space group P3_121).", "Magnetism: no moments survive from a start with parallel spins.", "Band gap (SCAN): 1.48 eV, indirect, from a point near k = (0.58, 0.46, −0.13) to Γ. The least direct gap is 1.64 eV, at Γ. Spin–orbit coupling, which is left out, may narrow this gap. In our tests on 202 insulators with thallium, pooled over methods from PBE and r²SCAN to hybrids and G₀W₀, it took 0.15 eV off the gap in the median, and up to 1.0. Here k is in the reciprocal axes of the conventional cell."]}, "run_times": {"this_calculation": ["VASP, SCAN single point (18 atoms, 15 k-points, spin-polarised, light settings): 3.1 min on 16 vCPUs (AMD EPYC).", "The learned potential PET-OMat, finite-difference Hessian to precondition DFT's relaxation, 2 runs (18 atoms): 9 to 15 s each on 4 vCPUs.", "VASP, SCAN relaxation, 2 runs (18 atoms): 12 min (15 k-points, 6 steps) and 12 min (50 k-points, 3 steps) on 16 vCPUs (AMD EPYC).", "VASP, SCAN single point with band energies (18 atoms, 25 k-points, bands at 90 k-points): 17 min on 16 vCPUs (AMD EPYC).", "Together these used 12 vCPU-hours."]}}